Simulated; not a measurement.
{"formula": "UPH", "space_group": "P-6m2", "property": "plasma frequency and Fermi velocity", "method": {"name": "r²SCAN", "program": "The DFT code and BoltzTraP2 26.3.1", "known_error": "In our tests on 28 metals, its plasma frequencies missed the measured ones by 13% in the median and were mostly too high, most of all in the magnets Fe and FeSn, at 1.7 and 2.6 times the measured."}, "notes": ["BoltzTraP2 interpolated the bands from 2052 irreducible k-points. The sums over the Fermi surface are at 300 K, without spin–orbit coupling. The plasma frequency is Drude's, unscreened. All electrons are taken to have one mean free path λ, which isn't calculated. Correlations that make electrons heavier are left out.", "In reality an actinide's 5f bands are much changed by spin–orbit coupling and by correlation, which are left out, so these figures are only a rough guide wherever those bands reach the Fermi level.", "These are the figures of the magnetic order that is given, and can change much with that order.", "The remaining notes are on the crystal's structure and ground state.", "A partly filled 5f shell has several states in r²SCAN, and a calculation can end in one that is up to 0.1 eV per atom above the lowest, with another gap and another ranking of the magnetic orders. In our tests, r²SCAN's volumes for metals with moments on uranium ran from 4% too small to 7% too large.", "DFT can miss strong correlation in the 5f bands of uranium, so the real states at the Fermi level may be quite different.", "r²SCAN can give a metal moments that are too large, or that the real one lacks, and can choose the wrong order."], "caution": "Some of these results are doubtful; see the notes after them.", "structure": {"cell": {"a": 3.849, "c": 3.73}, "sites": [["U", "1a", 0, 0, 0], ["P", "1d", "1/3", "2/3", 0.5], ["H", "1e", "2/3", "1/3", 0]], "relaxed_in": "r²SCAN", "starting_structure": "a calculated one, made by putting other elements into a structure from the Materials Project or the Crystallography Open Database and relaxing it with the learned potential PET-OMat"}, "values": {"plasma_frequency_eV": 0.64, "rms_fermi_velocity_1e5_m_per_s": 2.31, "resistivity_times_mean_free_path_1e-16_ohm_m2": 299, "lowest_plasma_frequency_eV": 0.51, "highest_plasma_frequency_eV": 0.84, "resistivity_times_mean_free_path_along_best_axis_1e-16_ohm_m2": 177, "resistivity_times_mean_free_path_along_worst_axis_1e-16_ohm_m2": 458, "spin_polarisation_of_current_percent": 54}, "ground_state": {"method": "r²SCAN", "program": "dft", "energy_above_hull_meV_per_atom": 63, "magnetic_order": "ferromagnetic"}, "notes_on_the_results": {"notes": ["The plasma frequency is 0.51 eV in the ab plane and 0.84 along c, with a root mean square of 0.64.", "The resistivity times λ is 458 × 10⁻¹⁶ Ω m² in the ab plane and 177 along c, with a harmonic mean of 299.", "The mean plasma frequency is 0.56 eV for the majority spin and 0.31 eV for the minority spin, which add in squares. In these sums the two spins have 0.04 and 0.00 states per eV and atom. With one relaxation time, the current's spin polarisation is 54%, in favour of the majority spin.", "In this method it has few carriers, whose number rests on a slight overlap of the bands, so these figures are only rough.", "The remaining notes are on the crystal's structure and ground state.", "The crystal lies 63 meV per atom above another structure of this formula, one built by analogy with a form of CePH, in space group P6_3/mmc.", "The ground state's moments on uranium are the spins alone, without the orbital moments that spin–orbit coupling brings. The real moments on uranium, and their order, may be quite different, and in many such metals they vanish.", "Spin–orbit coupling takes the ground state's density of states at the Fermi level from 0.06 to 0.19 per eV per atom."]}, "run_times": {"this_property": ["r²SCAN single point with band energies, 5 runs (3 atoms, 5,202 k-points, spin-polarised): from 29 s (bands at 330 k-points) to 44 s (bands at 320 k-points) on 4 vCPUs (Intel Xeon), summing to 2.9 min.", "r²SCAN single point with band energies, 3 runs (3 atoms, 5,202 k-points, spin-polarised): from 12 s (bands at 793 k-points) to 23 s (bands at 1,026 k-points) on 16 vCPUs, summing to 47 s.", "BoltzTraP2, band interpolation and Boltzmann transport, 4 runs (3 atoms, 5 bands): from 5 s (330 irreducible k-points) to 34 s (2,052 irreducible k-points) on 4 vCPUs (AMD EPYC), summing to 52 s.", "Together these used 28 vCPU-minutes."]}}